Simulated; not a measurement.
{"formula": "NbCoRhPt", "space_group": "Pmmm", "property": "plasma frequency and Fermi velocity", "method": {"name": "r²SCAN", "program": "The DFT code and BoltzTraP2 26.3.1", "known_error": "In our tests on 28 metals, its plasma frequencies missed the measured ones by 13% in the median and were mostly too high, most of all in the magnets Fe and FeSn, at 1.7 and 2.6 times the measured."}, "notes": ["BoltzTraP2 interpolated the bands from 1956 irreducible k-points. The sums over the Fermi surface are at 300 K, without spin–orbit coupling. The plasma frequency is Drude's, unscreened. All electrons are taken to have one mean free path λ, which isn't calculated. Correlations that make electrons heavier are left out.", "These are the figures of the magnetic order that is given, and can change much with that order.", "The remaining notes are on the crystal's structure and ground state.", "r²SCAN puts the magnetic metals Cr, Fe and Co too low in energy beside many of their compounds, so one that has been made can seem unstable, most of all where that element is among its competing phases.", "r²SCAN can give a metal moments that are too large, or that the real one lacks, and can choose the wrong order."], "values": {"plasma_frequency_eV": 3.45, "rms_fermi_velocity_1e5_m_per_s": 4.55, "resistivity_times_mean_free_path_1e-16_ohm_m2": 22.9, "lowest_plasma_frequency_eV": 2.5, "highest_plasma_frequency_eV": 3.85, "resistivity_times_mean_free_path_along_best_axis_1e-16_ohm_m2": 18.2, "resistivity_times_mean_free_path_along_worst_axis_1e-16_ohm_m2": 44.8}, "structure": {"cell": {"a": 3.796, "b": 3.819, "c": 3.921}, "sites": [["Nb", "1a", 0, 0, 0], ["Co", "1d", 0.5, 0, 0.5], ["Rh", "1f", 0.5, 0.5, 0], ["Pt", "1g", 0, 0.5, 0.5]], "relaxed_in": "r²SCAN", "starting_structure": "a calculated one from the Alexandria database"}, "ground_state": {"method": "r²SCAN", "program": "dft", "energy_above_hull_meV_per_atom": 12, "magnetic_order": "antiferromagnetic"}, "notes_on_the_results": {"notes": ["The plasma frequency is 3.85 eV along c, 3.81 along a and 2.50 along b, with a root mean square of 3.45. On their own k-mesh, these sums have 0.31 states per eV and atom at the Fermi level.", "The resistivity times λ is 18.2 × 10⁻¹⁶ Ω m² along a, 18.6 along c and 44.8 along b, with a harmonic mean of 22.9."]}, "run_times": {"this_property": ["r²SCAN single point with band energies, 11 runs (8 atoms, 800 k-points, spin-polarised): from 15 s to 45 s (both of those: bands at 489 k-points) on 16 vCPUs, summing to 4.7 min.", "BoltzTraP2, band interpolation and Boltzmann transport, 4 runs (8 atoms, 16 bands): from 11 s (125 irreducible k-points) to 37 s (1,956 irreducible k-points) on 4 vCPUs (AMD EPYC), summing to 81 s.", "Together these used 80 vCPU-minutes."]}}